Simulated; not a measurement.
{"formula": "Gd2Sn2O7", "space_group": "Fd-3m", "property": "vacancy", "of": {"defect": "Sn vacancy", "charge": 0}, "method": {"name": "r²SCAN supercell, relaxed in a fixed cell", "program": "dft", "known_error": "In 25 pure metals the vacancy's energy was 0.3 eV from the measured one on average and up to 1.1 eV off, and five vacancies other than O's in compounds with a gap were 0.2 to 1.1 eV too low; no alloy or metallic compound was checked, and of magnetic compounds only two oxides, whose O vacancies were 0.3 and 0.9 eV too high."}, "notes": ["It is in an antiferromagnetic supercell of 88 atoms that repeats every 10.5 Å.", "In the compound the chemical potential of Sn is at most its element's, and wherever it is lower, the vacancy costs less by as much.", "Only the neutral defect was calculated, though in a crystal with a gap a charged one may cost less.", "The values leave out spin–orbit coupling.", "The remaining notes are on the crystal's structure and ground state.", "The gap in r²SCAN is typically 20 to 30% too narrow, by our tests.", "r²SCAN can choose the wrong magnetic order, or give one to a crystal that really has none."], "caution": "Some of these results are doubtful; see the notes after them.", "values": {"formation_energy_with_its_atom_put_in_its_element_eV": 11.09, "the_same_with_no_atom_moved_eV": 13.1, "element_as": "grey Sn (space group Fd-3m)", "change_of_net_moment_muB": 0.0}, "structure": {"origin_choice": 2, "cell": {"a": 10.478}, "sites": [["Gd", "16c", 0, 0, 0], ["Sn", "16d", 0.5, 0.5, 0.5], ["O", "8a", 0.125, 0.125, 0.125], ["O", "48f", 0.4144, 0.125, 0.125]], "relaxed_in": "r²SCAN", "starting_structure": "a calculated one from the Materials Project"}, "ground_state": {"method": "r²SCAN", "program": "dft", "energy_above_hull_meV_per_atom": 0, "magnetic_order": "antiferromagnetic"}, "notes_on_the_results": {"notes": ["Relaxing moves the nearest atoms: 6 O by between 0.38 Å inwards and 0.42 Å outwards. That counts only the distance from the site, and the whole move is up to 0.93 Å. The distances that shorten by 0.4 Å or more, to under 3.6 Å, are 1 O–O from 3.12 to 1.32 Å and 2 O–Sn from 3.97 to 3.13 Å.", "The crystal's gap in r²SCAN is 3.61 eV, and the vacancy leaves 2.0 electrons in it, about 0.3 eV above the valence band, and 1.0 empty states in it, about 1.1 eV above the valence band, and 1.0 empty states in it, about 1.6 eV above the valence band. Further filled levels lie up to about 0.1 eV above the valence band.", "Many real oxides, nitrides and halides trap a hole on one or two anions beside a cation's vacancy, and a functional without exact exchange tends to spread it. So such a vacancy's empty levels may lie much deeper in the gap, and nothing here shows that it is a shallow acceptor.", "A learned potential (PET-OMat) gave DFT its first guess. It also pushed the atoms around this vacancy to look for other minima, and the lowest that it reached in that way led DFT to the form that counts. Such a search can miss a still lower one. Four further starting structures for DFT had a new bond or two between the vacancy's anions. Those gave no clearly lower form. Also relaxed: the same site from a starting structure with bonded anions, 0.29 eV higher (its largest move is O's 0.82 Å, its shortest new contact is O–O at 1.25 Å and its highest filled level lies about 0.7 eV above the valence band); the same site from its first guess, 0.90 eV higher (its largest move is O's 0.24 Å and its highest filled level lies about 0.3 eV above the valence band); the same site from a starting structure with bonded anions, 1.14 eV higher (its largest move is O's 1.36 Å, its shortest new contact is O–O at 1.46 Å and its highest filled level lies about 1.4 eV above the valence band); the same site from a starting structure with bonded anions, 1.23 eV higher."]}, "run_times": {"this_property": ["The learned potential PET-OMat, relaxations of a supercell with a vacancy (87 atoms, 1 defect position): 59 s on 16 vCPUs (AMD EPYC).", "r²SCAN relaxation in a fixed cell, 7 runs (4 k-points, spin-polarised): from 59 s (88 atoms, 5 steps) to 3.1 min (87 atoms, 11 steps) on 16 vCPUs (AMD EPYC), summing to 15 min.", "r²SCAN single point, 3 runs (spin-polarised): from 12 s (22 atoms, 108 k-points) to 3.6 min (87 atoms, 3×3×3 k-mesh) on 16 vCPUs (AMD EPYC), summing to 4.6 min.", "r²SCAN single point (22 atoms, 16 k-points, spin-polarised): 13 s on 4 vCPUs (AMD EPYC).", "Together these used 5.4 vCPU-hours.", "Its runs, timed or not, include those on the perfect crystal, but not any shared ones behind its element's energy."]}}